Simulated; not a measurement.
{"title": "On bare β-Ga₂O₃(010), one Ga atom takes 2 acac", "sort": "removal by an acid", "process": "A model of a step in thermal atomic layer etching. Materials and reagents are varied systematically, so this pair needn't be a known or workable etch.", "surface": "bare β-Ga₂O₃(010). The reacting atom is one of the top Ga atoms, chosen for its low coordination. It starts with 3 O as neighbours.", "notation": "Each energy is that of its equation's right side less the left, so it's negative where energy is released. What isn't in square brackets is a gas. acac is acetylacetonate.", "series": [{"series": "On oxides, a metal atom takes 2 acac", "what_changes": "the surface", "here": "bare β-Ga₂O₃(010)"}, {"series": "On bare β-Ga₂O₃(010), one Ga atom takes 2 of an anionic ligand", "what_changes": "the ligand", "here": "acac"}, {"series": "On bare β-Ga₂O₃(010), one Ga atom takes one acac after another", "what_changes": "their number", "here": 2}], "method": {"slab": "The slab was cut from the bulk crystal, with 6 planes, of which the lowest 2 are held. Its back is bare and relaxed. For this record DFT relaxed all but the 40 held atoms of the slab's 120 (Ga₄₈O₇₂), in a periodic cell of 11.59 by 12.21 Å at 104° (1.37 nm²) that is 27.5 Å high.", "dft": "Plane-wave PAW DFT in our DFT code, with a cutoff of 570 eV (around which the plane waves fade out), the Γ point alone, Gaussian smearing of 0.02 eV and a dipole correction. Each gas is one molecule in a box, at the same cutoff. Structures were converged on r²SCAN+rVV10's own forces, to 0.03 eV/Å unless a doubt says otherwise, by our optimiser, in which a learned potential only chooses the next point. Each energy is then a single point with a search for lower electronic states, magnetic ones included. The values in HSE06-D3(BJ), rev-vdW-DF2, RPBE and ωB97M-V are such single points on r²SCAN+rVV10's structures, and not those methods' own minima or saddles. RPBE has no dispersion term, so can put a state that dispersion binds, as it does a large adsorbed molecule, far too high.", "search": "Each changed surface was searched with the potential PET-MAD-S 1.6, learned from r²SCAN without spin, with D3(BJ) added, in 432 to 576 relaxations from random starts, short hot dynamics, ligands placed anew, hops of anions and hops of protons. Only forms in which every ligand is whole and bonded to the reacting atom, and no other metal atom has moved by over 1.6 Å, were counted. Those counts include a deeper search, from new starts and with more moves of anions, for the surface with 1 acac on its Ga atom and 1 H on its O atoms and the surface with 2 acac on its Ga atom and 2 H on its O atoms. Molecules' shapes and spins were searched with the learned potential OrbMol-v2. DFT relaxed the lowest one or few of each, and its own lowest is given. A lower form may exist."}, "known_errors": ["This sort missed our check against whether acetylacetone etches oxide powders continuously, a little or not at all, which tests only an order. Over 9 cases, the energy of an atom's whole removal from one flat face in r²SCAN+rVV10 put 7 of 20 like pairs (35%) in the measured order, where the mark was 75% and chance gives 50%. So these energies alone don't tell which oxides an acid etches. No other acid was tested. Split afterwards, 4 of 6 pairs of one valence were right, but only 3 of the other 14. The likely reason is that these energies lack the entropy of the gas that is used up, and so favour a metal that takes more ligands.", "A search with twice the effort and another seed led DFT to a form of one of the changed surfaces over 0.1 eV lower in 11 of 46 repeated cases (by up to 1.33 eV). Those repeats were made without any deeper search. On halides, slabs with 1.5 to 2.1 times the atoms changed 12 cases' energies by 0.076 eV on average (2.1% of their mean size), and by at most 0.22. VASP, on the same structures and where it found the same total moments, changed 26 cases' energies by 0.035 eV on average (1.3% of their mean size), and by at most 0.18. A finer k-mesh changed 24 cases' energies by 0.007 eV on average (0.2% of their mean size), and by at most 0.08.", "With two or more ligands on the atom, one search alone can miss a far lower form. ", "Molecules and crystals passed our check of the changes between like cases, against measured or tabulated enthalpies, which include the vibrations that these energies lack. r²SCAN+rVV10's mean errors, with their shares of the enthalpies' mean size, were 0.17 eV (5%) for 19 sublimations of halides, 0.10 eV (9%) for 13 gaseous dimers and adducts, 0.31 eV (33%) for 9 gas reactions that each exchange two to four F for Cl (half of it from InF₃ alone) and 0.33 eV (35%) for 4 reactions that form gaseous acetylacetonates. In the first two groups its values mostly lie above the enthalpies. On r²SCAN+rVV10's structures the four shares were 4, 8, 50 and 52% in HSE06-D3(BJ); 11, 10, 39 and 46% in rev-vdW-DF2; 43, 42, 41 and 53% in RPBE; 4, 5, 35 and 24% in ωB97M-V.", "Energies are electronic ones, extrapolated to no smearing, with no zero-point, thermal or entropy terms and no spin–orbit coupling. They hold for this slab and coverage, and the slab's size wasn't varied for this case.", "These are differences between minima. No barrier was calculated, nor any decomposition of the ligands, and each gas is the one written molecule, though some would condense or form larger ones."], "doubts": ["Some of these results are doubtful; see the notes after them."], "values": [{"quantity": "energy to take up the last ligand from its acid", "definition": "[the surface with 1 acac on its Ga atom and 1 H on its O atoms] + Hacac → [the surface with 2 acac on its Ga atom and 2 H on its O atoms]", "eV": {"r²SCAN+rVV10": -2.38, "HSE06-D3(BJ)": -2.23, "rev-vdW-DF2": -2.02, "RPBE": -1.06, "ωB97M-V": -2.42}, "agreement": "The 4 methods with dispersion agree on the sign, and span 0.40 eV, or 17% of r²SCAN+rVV10's value. RPBE, without dispersion, has the same sign as r²SCAN+rVV10."}], "notes": ["With 1 acac, 1 of the surface's own O has changed site. That state's energy includes this, on which the methods can differ much.", "In the search for the surface with 2 acac on its Ga atom and 2 H on its O atoms, the learned potential met a form 0.13 eV below its own lowest, in which a ligand was no longer bonded to the reacting atom, and which DFT didn't calculate. That form was passed over, so the state may be metastable.", "With 2 acac, 1 of the surface's own O has changed site. That state's energy includes this, on which the methods can differ much.", "With 2 acac, the Ga atom has moved 3.5 Å from its site, and is already partly removed."], "states": {"about": "All of these are r²SCAN+rVV10's, unless a key names another method. An atom's number is its place in the cell, and a bonded neighbour is any atom within about 1.3 times the sum of the covalent radii. A slab's gap and edges are those of the whole thin slab at its k-points, surface states and underside included, so they aren't the material's own. The dipole is the whole cell's, and is positive where its positive end is on top. Numbers differ from state to state. Positions are those of the reacting atom, its ligands and their bonded neighbours, or of the atoms around a vacancy, with the vacuum along +z.", "each": [{"state": "the starting surface", "formula": "Ga₄₈O₇₂", "bonded_neighbours_Å": {"Ga104": "O111 1.73, O116 1.79, O98 1.83"}, "bonds_that_tie_it_to_the_surface_Å": {"Ga104": [1.73, 1.79, 1.83]}, "bader_charges_e": {"Ga104": 1.85}, "gap_eV": {"r²SCAN+rVV10": 1.92, "HSE06-D3(BJ)": 3.11}, "band_edges_from_the_vacuum_eV": {"r²SCAN+rVV10": {"highest_filled": -6.41, "lowest_empty": -4.48}, "HSE06-D3(BJ)": {"highest_filled": -7.19, "lowest_empty": -4.08}}, "dipole_e_Å": 0.0, "positions_Å": "O98 4.44 11.78 12.22; Ga104 4.29 10.41 13.43; O111 2.68 9.92 13.80; O116 5.84 9.57 13.76"}, {"state": "the surface with 1 acac on its Ga atom and 1 H on its O atoms", "formula": "Ga₄₈C₅H₈O₇₄", "other_starts_relaxed_by_dft_lie_higher_by_eV": [0.0, 0.0, 0.49, 0.49, 0.49, 0.61], "bonded_neighbours_Å": {"Ga104": "O116 1.79, O98 1.80, O122 1.89, O128 1.94", "H121": "O111 0.97"}, "bonds_that_tie_it_to_the_surface_Å": {"Ga104": [1.79, 1.8]}, "ligands'_bonds_to_metal_atoms_Å": ["acac: O122–Ga104 1.89, O128–Ga102 2.07, O128–Ga104 1.94"], "rise_from_its_starting_place_Å": 0.27, "bader_charges_e": {"Ga104": 1.97, "O122": -1.24, "O128": -1.26, "sum over the ligands": -0.6}, "gap_eV": {"r²SCAN+rVV10": 1.87, "HSE06-D3(BJ)": 3.0}, "dipole_e_Å": 1.13}, {"state": "the surface with 2 acac on its Ga atom and 2 H on its O atoms", "formula": "Ga₄₈C₁₀H₁₆O₇₆", "other_starts_relaxed_by_dft_lie_higher_by_eV": [0.0, 0.12, 0.57, 0.66, 0.75, 0.94], "bonded_neighbours_Å": {"Ga104": "O116 1.90, O112 1.93, O137 1.95, O143 1.97, O129 1.98, O123 2.10", "H121": "O98 0.97", "H122": "O111 0.97"}, "bonds_that_tie_it_to_the_surface_Å": {"Ga104": [1.9, 1.93]}, "ligands'_bonds_to_metal_atoms_Å": ["acac: O123–Ga102 1.99, O123–Ga104 2.10, O129–Ga104 1.98", "acac: O137–Ga104 1.95, O143–Ga104 1.97"], "rise_from_its_starting_place_Å": 1.76, "bader_charges_e": {"Ga104": 2.05, "O123": -1.26, "O129": -1.23, "O137": -1.25, "O143": -1.26, "sum over the ligands": -1.35}, "gap_eV": {"r²SCAN+rVV10": 2.01, "HSE06-D3(BJ)": 3.2}, "band_edges_from_the_vacuum_eV": {"r²SCAN+rVV10": {"highest_filled": -4.67, "lowest_empty": -2.66}, "HSE06-D3(BJ)": {"highest_filled": -5.46, "lowest_empty": -2.25}}, "dipole_e_Å": 1.34, "positions_Å": "O98 4.32 11.78 12.30; Ga102 7.16 13.07 13.63; Ga104 7.34 9.93 15.19; O111 11.39 11.95 14.86; O112 8.66 10.13 13.80; O116 6.10 9.65 13.77; H121 4.89 11.34 12.95; H122 10.85 12.73 15.07; O123 7.01 12.00 15.30; C124 6.86 12.62 16.45; C125 7.21 14.06 16.50; C126 6.36 11.99 17.57; C127 5.85 10.67 17.59; C128 5.08 10.19 18.78; O129 5.99 9.85 16.64; H130 7.32 14.40 17.53; H131 8.11 14.27 15.92; H132 6.39 14.62 16.04; H133 6.25 12.59 18.46; H134 4.92 10.97 19.52; H135 4.12 9.80 18.44; H136 5.62 9.36 19.23; O137 8.80 10.11 16.46; C138 9.50 9.13 16.90; C139 10.75 9.54 17.63; C140 9.18 7.78 16.78; C141 8.05 7.25 16.13; C142 7.63 5.85 16.38; O143 7.30 7.97 15.38; H144 10.49 10.25 18.41; H145 11.40 10.06 16.93; H146 11.28 8.69 18.06; H147 9.83 7.07 17.28; H148 6.97 5.51 15.58; H149 7.06 5.84 17.32; H150 8.49 5.20 16.50"}, {"state": "Hacac", "formula": "C₅H₈O₂", "bonded_neighbours_Å": {"H1": "O8 1.03"}, "bader_charges_e": {"H1": 0.65, "O8": -1.2}}]}, "notes_on_the_results": {"doubts": ["In the surface with 2 acac on its Ga atom and 2 H on its O atoms the ligands come within 2.6 Å of their periodic images, so its energy is that of a crowded layer."]}, "run_times": ["r²SCAN+rVV10 relaxation in our DFT code, with the learned potential PET-MAD choosing the steps, 15 runs (120 to 150 atoms): 43 to 296 s each on 16 vCPUs (AMD EPYC, Intel Xeon).", "r²SCAN+rVV10 single point in our DFT code, with a search for lower electronic states, 15 runs (120 to 150 atoms): 66 to 234 s each on 16 vCPUs (AMD EPYC, Intel Xeon).", "search for low forms with the learned potential PET-MAD and D3(BJ), 6 runs (122 to 150 atoms): 1,734 to 4,746 s each on 16 vCPUs (AMD EPYC, Intel Xeon).", "search for low forms with the learned potential PET-MAD and D3(BJ) (120 atoms): 2,287 s on 32 vCPUs (AMD EPYC).", "rev-vdW-DF2 single point in our DFT code, with a search for lower electronic states, 3 runs (120 to 150 atoms): 42 to 113 s each on 16 vCPUs (AMD EPYC, Intel Xeon).", "RPBE single point in our DFT code, with a search for lower electronic states, 3 runs (120 to 150 atoms): 30 to 104 s each on 16 vCPUs (AMD EPYC, Intel Xeon).", "HSE06-D3(BJ) single point in our DFT code, with a search for lower electronic states (120 atoms): 12 s on one H200.", "ωB97M-V single point in our DFT code, with a search for lower electronic states (120 atoms): 27 s on one H200.", "HSE06-D3(BJ) single point in our DFT code, with a search for lower electronic states (135 atoms): 18 s on one H100.", "ωB97M-V single point in our DFT code, with a search for lower electronic states (135 atoms): 45 s on one H100.", "HSE06-D3(BJ) single point in our DFT code, with a search for lower electronic states (150 atoms): 674 s on 16 vCPUs (Intel Xeon).", "ωB97M-V single point in our DFT code, with a search for lower electronic states (150 atoms): 1,993 s on 16 vCPUs (Intel Xeon).", "search for a molecule's low forms with the learned potential OrbMol-v2 (15 atoms): 105 s on 8 vCPUs (AMD EPYC).", "r²SCAN+rVV10 relaxation of a molecule in our DFT code, with the learned potential OrbMol-v2 choosing the steps (15 atoms): 28 s on 16 vCPUs (AMD EPYC).", "r²SCAN+rVV10 single point of a molecule in our DFT code, with a search for lower electronic states (15 atoms): 48 s on 8 vCPUs (AMD EPYC).", "rev-vdW-DF2 single point of a molecule in our DFT code, with a search for lower electronic states (15 atoms): 30 s on 8 vCPUs (AMD EPYC).", "RPBE single point of a molecule in our DFT code, with a search for lower electronic states (15 atoms): 18 s on 8 vCPUs (AMD EPYC).", "HSE06-D3(BJ) single point of a molecule in our DFT code, with a search for lower electronic states (15 atoms): 13 s on one H200.", "ωB97M-V single point of a molecule in our DFT code, with a search for lower electronic states (15 atoms): 21 s on one H200."]}